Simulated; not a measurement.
{"formula": "C6H9CdCl2N3S", "space_group": "P-1", "property": "band gap", "method": {"name": "HSE06, without phonons or spin–orbit coupling, but for the values that name the coupling", "program": "dft", "known_error": "In our tests on crystals of molecules or rare-gas atoms, HSE06's gap was 2 to 4.6 eV narrower than our G₀W₀'s and 3.8 narrower than one measured band gap, though 0.3 above one edge of absorption."}, "notes": ["Coordinates of k are in the reciprocal axes of the conventional cell."], "structure": {"cell": {"a": 7.62, "b": 8.634, "c": 8.714, "alpha": 89.52, "beta": 110.79, "gamma": 103.81}, "sites": [["Cd", "2i", 0.2157, 0.0948, 0.1886], ["C", "2i", 0.2068, 0.3845, 0.7794], ["C", "2i", 0.2345, 0.3836, 0.6198], ["C", "2i", 0.2369, 0.5052, 0.5181], ["C", "2i", 0.2588, 0.4454, 0.3776], ["C", "2i", 0.2689, 0.5285, 0.2302], ["C", "2i", 0.2672, 0.1021, 0.587], ["N", "2i", 0.2553, 0.2548, 0.5391], ["N", "2i", 0.2684, 0.2947, 0.3903], ["N", "2i", 0.3132, 0.0806, 0.7446], ["H", "2i", 0.0987, 0.279, 0.7872], ["H", "2i", 0.1238, 0.5142, 0.1374], ["H", "2i", 0.1599, 0.4914, 0.7935], ["H", "2i", 0.2264, 0.6239, 0.5439], ["H", "2i", 0.3315, 0.6567, 0.2622], ["H", "2i", 0.329, 0.9707, 0.7822], ["H", "2i", 0.3593, 0.1689, 0.8369], ["H", "2i", 0.3412, 0.3911, 0.8844], ["H", "2i", 0.3538, 0.4794, 0.1747], ["S", "2i", 0.2242, 0.947, 0.4496], ["Cl", "2i", 0.0942, 0.8318, 0.993], ["Cl", "2i", 0.5061, 0.2202, 0.1226]], "relaxed_in": "r²SCAN+rVV10", "starting_structure": "a measured one from the Crystallography Open Database"}, "values": {"band_gap_eV": 4.21, "gap_type": "indirect", "valence_top_at": "zone-boundary point k = (0, 0, 0.5)", "conduction_bottom_at": "zone-boundary point k = (0, 0.5, −0.5)", "least_direct_gap_eV": 4.27, "least_direct_gap_at": "zone-boundary point k = (0, 0.5, −0.5)", "band_gap_with_spin_orbit_eV": 4.21}, "ground_state": {"method": "r²SCAN+rVV10", "program": "dft", "energy_above_hull_meV_per_atom": 221, "band_gap_eV": 3.4, "magnetic_order": "none"}, "notes_on_the_results": {"notes": ["Spin–orbit coupling doesn't change the gap in r²SCAN on this structure, and so is taken not to change HSE06's."]}, "run_times": {"this_property": ["HSE06 single point with band energies (44 atoms, 12 k-points, bands at 7 k-points): 19 s on 16 vCPUs (AMD EPYC).", "r²SCAN single point, 2 runs (44 atoms): 6 s (3×3×3 k-mesh) and 24 s (80 k-points) on 16 vCPUs.", "r²SCAN single point with band energies, 3 runs (44 atoms, 3×3×3 k-mesh): from 10 s (bands at 44 k-points) to 19 s (bands at 106 k-points) on 16 vCPUs (AMD EPYC), summing to 39 s.", "r²SCAN+SOC single point with band energies (44 atoms, 3×3×3 k-mesh, with a search for the band edges over many further k-points): 21 s on 16 vCPUs (AMD EPYC).", "Together these used 29 vCPU-minutes.", "Of these, the runs added for a study of the band edges with spin–orbit coupling (methods run: r²SCAN, r²SCAN+SOC) used 24 vCPU-minutes.", "A calculation may also rest on runs that weren't added for it."]}}